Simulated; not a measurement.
{"formula": "Eu3Fe5O12", "space_group": "Ia-3d", "property": "the elastic constants, and the bulk, shear and Young's moduli", "method": {"name": "small strains, starting from the crystal as relaxed in BLYP", "program": "our DFT code", "run_in": "BLYP", "as_run": ["Our DFT code strained the relaxed crystal, in BLYP."], "in_general": "The cell is strained slightly along each independent direction, its atoms are relaxed, and the elastic constants are read from the stresses, in the ground state's own method and magnetic order. The moduli are Hill's means for a dense polycrystal at 0 K. They say how a perfect crystal gives at first, and nothing of when it yields or breaks. Our DFT code, VASP or ABINIT gives the forces and stresses, and our own scripts fit the constants to them. Outside our DFT code they also relax the atoms, and they correct VASP's stress for its cutoff.", "caveats": ["The ground state's runs didn't search the filling of the open d or f shell, so a state of lower energy, perhaps with a gap, may have been missed."]}, "notes": ["Our DFT code strained the relaxed crystal, in BLYP."], "structure": {"cell": {"a": 12.707}, "sites": [["Eu", "24c", 0.125, 0, 0.25], ["Fe", "16a", 0, 0, 0], ["Fe", "24d", 0.375, 0, 0.25], ["O", "96h", 0.0307, 0.0521, 0.6501]], "relaxed_in": "BLYP", "starting_structure": "a measured one from the Crystallography Open Database"}, "values": {"bulk_modulus_in_GPa": 122, "shear_modulus_in_GPa": 57, "Young's_modulus_in_GPa": 148}, "notes_on_the_results": {"notes": ["Elastic constants in GPa (atoms relaxed under strains of about 2%): C₁₁ = 198, C₁₂ = 83.4, C₄₄ = 56.8.", "A polycrystal, by Hill's mean: bulk modulus 122 GPa, shear modulus 57.0 GPa, Young's modulus 148 GPa, Poisson's ratio 0.30."]}, "run_times": {"this_calculation": ["Our DFT code, BLYP relaxation in a fixed cell for the elastic constants, 2 runs (80 atoms, 6×6×6 k-mesh, spin-polarised, 6 steps): 58 to 77 min each on 32 vCPUs (AMD EPYC).", "Our DFT code, BLYP relaxation in a fixed cell for the elastic constants (80 atoms, 6×6×6 k-mesh, spin-polarised, 3 steps): 23 min on 16 vCPUs (Intel Xeon).", "Together these used 78 vCPU-hours."]}}